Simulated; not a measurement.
{"formula": "KCa2BiCl8", "space_group": "P2/m", "property": "Bader charges", "method": {"name": "r²SCAN+rVV10, with Bader's analysis of the density", "program": "our DFT code", "known_error": "In our tests on over 100 crystals, our DFT code's and VASP's mean charges of an element differed by 0.01 e in the median, and by about 0.3 e at most, in perchlorates, where our DFT code's match a calculation with all the electrons."}, "notes": ["Sites are numbered by element in the order of the structure's list, and are given only where an element's atoms differ by 0.05 e or more.", "A Bader charge is not an oxidation state: in a salt it's usually smaller, and in an alloy it also counts how the atoms share the space.", "Our own script averages the atoms' charges, and gives any maximum of the density on a bond between two like atoms of a non-metal or metalloid to those atoms.", "The values leave out spin–orbit coupling.", "The remaining notes are on the crystal's structure and ground state.", "Without spin–orbit coupling, the gap in r²SCAN+rVV10 of a compound of Pb, Bi or Po can be far wider than the real one, as it is in PbTe and Bi₂Te₃.", "With spin–orbit coupling a gap in r²SCAN+rVV10 is usually too narrow, so it needn't be nearer the real one than the gap without."], "structure": {"cell": {"a": 6.286, "b": 8.515, "c": 6.554, "beta": 90.15}, "sites": [["K", "1a", 0, 0, 0], ["Ca", "2l", 0.5, 0.2444, 0.5], ["Bi", "1b", 0, 0.5, 0], ["Cl", "2m", 0.2673, 0, 0.6308], ["Cl", "2n", 0.2564, 0.5, 0.6554], ["Cl", "4o", 0.2544, 0.2753, 0.1577]], "relaxed_in": "r²SCAN+rVV10", "starting_structure": "a calculated one from the Alexandria database"}, "values": {"mean_charges_e": {"K": 0.85, "Ca": 1.61, "Bi": 1.8, "Cl": -0.73}, "charges_of_unlike_sites_e": {"Cl1": -0.8, "Cl2": -0.73, "Cl3": -0.7}, "mean_basin_volumes_Å3": {"K": 19.9, "Ca": 13.6, "Bi": 20.3, "Cl": 34.8}}, "ground_state": {"method": "r²SCAN+rVV10", "program": "our DFT code", "energy_above_hull_meV_per_atom": 52, "magnetic_order": "none"}, "run_times": {"this_property": ["Our DFT code, r²SCAN+rVV10 single point with Bader charges (12 atoms, 108 k-points): 11 s on 16 vCPUs (Intel Xeon)."]}}